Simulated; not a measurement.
{"formula": "Ba8AuSb5", "space_group": "I-4", "property": "Mössbauer parameters", "of": {"nucleus": "197Au"}, "method": {"name": "r²SCAN+rVV10", "program": "dft", "known_error": "Those of linear gold(I) were 11 to 38% too small, and those of square-planar gold(III) up to 1.9 mm/s off, most of all where the measured one is near zero."}, "notes": ["Spin–orbit coupling is left out, which can move the gradients at and beside Au and Sb. In our tests it moved some heavy elements' by next to nothing, and Bi's in Bi₂Se₃ by over half.", "The line was fitted to shifts from −1.47 to +2.45 mm/s, so one outside that range may be further off.", "The remaining notes are on the crystal's structure and ground state.", "Without spin–orbit coupling, a narrow gap in r²SCAN+rVV10 of a compound of Sb, Te, Hg or Tl can be too wide as well as too narrow.", "With spin–orbit coupling a gap in r²SCAN+rVV10 is usually too narrow, so it needn't be nearer the real one than the gap without."], "structure": {"cell": {"a": 10.411, "c": 10.387}, "sites": [["Ba", "8g", 0.0737, 0.1814, 0.3108], ["Ba", "8g", 0.0754, 0.3285, 0.9495], ["Au", "2a", 0, 0, 0], ["Sb", "2c", 0, 0.5, 0.25], ["Sb", "8g", 0.1285, 0.2518, 0.6286]], "relaxed_in": "r²SCAN+rVV10", "starting_structure": "a calculated one from the Alexandria database"}, "values": {"sites": {"Au": {"isomer_shift_mm_per_s": null, "quadrupole_splitting_mm_per_s": -0.1, "Vzz_1e21_V_per_m2": -0.9, "asymmetry": 0, "Vzz_axis": "along c"}}}, "ground_state": {"method": "r²SCAN+rVV10", "program": "dft", "energy_above_hull_meV_per_atom": 0, "magnetic_order": "none"}, "notes_on_the_results": {"notes": ["The parameters are for atoms at rest. Velocities are for the γ ray of 77.3 keV. The splitting has the sign of eQVzz, for the ground level's tabulated quadrupole moment Q of +547 mb (Stone, IAEA, INDC(NDS)-0833, 2021).", "At Au the isomer shift comes out as +7.82 mm/s.", "By Löwdin's projections in the DFT code, Au's d orbitals hold 9.82 electrons, and dxy + dx²−y² − (dxz + dyz)/2 − dz² is −0.01, with z along the axis of Vzz. These counts move charge from anions to cations, so they compare only between sites with like neighbours, and to about 0.03 electron. A positive imbalance makes Vzz more positive, but uneven p orbitals, which aren't counted, often outweigh it.", "The isomer shift is against a source in Pt, from the density at the nucleus by a straight line that is fitted to the measured shifts of 12 sites. It misses those by nearly a fifth of their range, so the shift isn't given as a value."]}, "run_times": {"this_property": ["r²SCAN+rVV10 single point with electric field gradients (14 atoms, 4×4×4 k-mesh): 20 s on 4 vCPUs (Intel Xeon).", "r²SCAN+rVV10 single point (14 atoms, 4×4×4 k-mesh): 58 s on 4 vCPUs (AMD EPYC).", "Together these used 5.2 vCPU-minutes."]}}